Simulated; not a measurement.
{"formula": "Ca4Pd2Ag3", "space_group": "P-3m1", "property": "Bader charges", "method": {"name": "r²SCAN, with Bader's analysis of the density", "program": "our DFT code", "known_error": "In our tests on over 100 crystals, our DFT code's and VASP's mean charges of an element differed by 0.01 e in the median, and by about 0.3 e at most, in perchlorates, where our DFT code's match a calculation with all the electrons."}, "notes": ["Sites are numbered by element in the order of the structure's list, and are given only where an element's atoms differ by 0.05 e or more.", "A Bader charge is not an oxidation state: in a salt it's usually smaller, and in an alloy it also counts how the atoms share the space.", "Our own script averages the atoms' charges, and gives any maximum of the density on a bond between two like atoms of a non-metal or metalloid to those atoms.", "Electrons between the atoms, as in an electride, count as an atom's unless the density has a maximum there."], "structure": {"cell": {"a": 4.897, "c": 9.902}, "sites": [["Ca", "2c", 0, 0, 0.3274], ["Ca", "2d", "1/3", "2/3", 0.1131], ["Pd", "2d", "1/3", "2/3", 0.8006], ["Ag", "1a", 0, 0, 0], ["Ag", "2d", "1/3", "2/3", 0.5119]], "relaxed_in": "r²SCAN", "starting_structure": "a calculated one from the Alexandria database"}, "values": {"mean_charges_e": {"Ca": 1.33, "Pd": -1.46, "Ag": -0.81}, "charges_of_unlike_sites_e": {"Ag1": -1.01, "Ag2": -0.7}, "mean_basin_volumes_Å3": {"Ca": 14.5, "Pd": 31.9, "Ag": 27.9}}, "ground_state": {"method": "r²SCAN", "program": "our DFT code", "energy_above_hull_meV_per_atom": 56, "magnetic_order": "none"}, "run_times": {"this_property": ["Our DFT code, r²SCAN single point with Bader charges (9 atoms, 500 k-points): 22 s on 4 vCPUs (AMD EPYC)."]}}